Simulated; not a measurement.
{"formula": "BaY2O4", "space_group": "Pnma", "property": "thermal expansion", "method": {"name": "the quasi-harmonic approximation to first order (Grüneisen's relation), by finite displacements in r²SCAN", "program": "The DFT code for the forces and stresses, with our own scripts for the phonons and their sums", "known_error": "In our test of r²SCAN on 31 insulators without moments, mostly simple and all bonded in three dimensions, the mean coefficient near 300 K was typically 9% from the measured one, and nine in ten were within 20%, while the seven whose axes were compared, all uniaxial, were typically 1 × 10⁻⁶/K off along an axis and 4 at worst, which a crystal that expands more may exceed."}, "notes": ["The phonons are frozen waves at 2 special wavevectors, in supercells of up to 56 atoms, with the crystal pulled and pushed by up to 0.8%.", "The modes and the stiffness are kept as at 0 K, so above 300 K a real crystal's coefficient usually rises further than these do.", "The full quasi-harmonic approximation, which lets the crystal soften as it swells and here, as a simplification, takes each frequency as a straight line in the strain, tends to overshoot in insulators.", "The middle third of the modes may mix unlike ones, so its mean frequency may be that of none of them.", "The listed modes are at the volume of 0 K, and their Grüneisen parameters are for pressure from all sides. A single mode's is less sure than a group's, above all at a low frequency.", "Left out are defects, melting and other changes of phase, and any anharmonicity beyond the modes' shift with strain.", "A mean coefficient is over the directions, and at one temperature unless a range is named. The bulk moduli are Reuss's bound. Those at 0 and 300 K are the static lattice's at those temperatures' volumes, so they have only the softening that comes from swelling. The modes are grouped by frequency, and their Grüneisen parameters are weighted by heat capacity. Those, the thermal pressures and any compliances are at the volume of 0 K with zero-point motion, and the mean coefficient is the thermal pressure over three times the modulus there.", "Wavevectors q are in the reciprocal axes of the conventional cell.", "The remaining notes are on the crystal's structure and ground state.", "The gap in r²SCAN is typically 20 to 30% too narrow, by our tests."], "caution": "The crystal's structure or ground state is in some doubt; see the notes after the results.", "values": {"mean_linear_expansion_at_300_K_1e-6_per_K": 9.6, "expansion_by_axis_at_300_K_1e-6_per_K": {"a": 11.9, "b": 8.4, "c": 8.4}, "thermal_pressure_by_axis_at_300_K_MPa_per_K": {"a": 3.5, "b": 3.7, "c": 3.3}, "compliances_at_0_K_per_TPa": {"S11": 6.54, "S22": 4.66, "S33": 6.38, "S12": -1.06, "S13": -2.07, "S23": -1.52}, "mean_linear_expansion_by_temperature_1e-6_per_K": {"100 K": 5.0, "200 K": 8.3, "300 K": 9.6, "400 K": 10.2, "500 K": 10.5, "700 K": 10.7, "1000 K": 10.9, "1300 K": 11.0}, "mean_linear_expansion_from_300_to_1000_K_1e-6_per_K": 10.6, "fully_quasi_harmonic_expansion_at_300_K_1e-6_per_K": 10.0, "mean_gruneisen_parameter_at_300_K": 1.55, "mean_frequency_by_third_of_the_modes_cm-1": {"lowest": 118, "middle": 266, "highest": 431}, "gruneisen_parameter_by_third_of_the_modes": {"lowest": 1.7, "middle": 1.6, "highest": 1.3}, "part_of_mean_expansion_by_third_of_the_modes_1e-6_per_K": {"lowest": 4.1, "middle": 3.3, "highest": 2.2}, "thermal_pressure_at_300_K_MPa_per_K": 3.5, "zero_point_swelling_percent_of_volume": 0.6, "volume_at_300_K_Å3_per_atom": 15.76, "density_at_300_K_g_per_cm3": 5.71, "static_bulk_modulus_GPa": 124, "bulk_modulus_at_0_K_GPa": 121, "bulk_modulus_at_300_K_GPa": 119, "heat_capacity_at_constant_pressure_at_300_K_J_per_K_mol_atoms": 21.5, "specific_heat_at_300_K_J_per_g_K": 0.397, "calculated_wavevectors": [{"at": "q = (0, 0, 1/2)", "percent_of_zone": 50.0, "modes_as_cm-1_and_gruneisen_parameter": [[40, 2.0], [40, 2.0], [43, 0.8], [43, 0.8], [64, 3.5], [64, 3.5], [77, 1.2], [77, 1.2], [79, 2.9], [79, 2.9], [86, 1.8], [86, 1.8], [95, 1.4], [95, 1.4], [95, 1.4], [95, 1.4], [112, 1.2], [112, 1.2], [115, 0.7], [115, 0.7], [129, 1.4], [129, 1.4], [131, 2.2], [131, 2.2], [143, 2.1], [143, 2.1], [161, 2.5], [161, 2.5], [181, 1.72], [181, 1.72], [204, 1.59], [204, 1.59], [206, 1.53], [206, 1.53], [219, 1.03], [219, 1.03], [223, 1.18], [223, 1.18], [259, 0.74], [259, 0.74], [262, 2.74], [262, 2.74], [274, 2.42], [274, 2.42], [279, 1.13], [279, 1.13], [288, 1.43], [288, 1.43], [289, 2.47], [289, 2.47], [308, 1.71], [308, 1.71], [319, 1.81], [319, 1.81], [323, 2.06], [323, 2.06], [325, 1.85], [325, 1.85], [352, 1.34], [352, 1.34], [354, 1.57], [354, 1.57], [369, 1.59], [369, 1.59], [371, 1.55], [371, 1.55], [377, 0.8], [377, 0.8], [399, 1.64], [399, 1.64], [418, 1.0], [418, 1.0], [466, 0.93], [466, 0.93], [475, 0.99], [475, 0.99], [530, 1.09], [530, 1.09], [546, 0.92], [546, 0.92], [563, 1.15], [563, 1.15], [573, 1.18], [573, 1.18]]}, {"at": "q = (0, 1/2, 1/2)", "percent_of_zone": 50.0, "modes_as_cm-1_and_gruneisen_parameter": [[78, 3.6], [78, 3.6], [82, 3.2], [82, 3.2], [91, 3.1], [91, 3.1], [92, 3.3], [92, 3.3], [133, 0.2], [133, 0.2], [134, 0.8], [134, 0.8], [148, 0.4], [148, 0.4], [152, 0.7], [152, 0.7], [158, 1.0], [158, 1.0], [160, 1.6], [160, 1.6], [171, 1.16], [171, 1.16], [173, 0.98], [173, 0.98], [175, 1.21], [175, 1.21], [190, 1.06], [190, 1.06], [209, 1.88], [209, 1.88], [224, 0.94], [224, 0.94], [239, 1.55], [239, 1.55], [239, 1.2], [239, 1.2], [252, 1.61], [252, 1.61], [254, 1.33], [254, 1.33], [261, 1.48], [261, 1.48], [263, 1.33], [263, 1.33], [290, 1.69], [290, 1.69], [295, 1.6], [295, 1.6], [310, 1.43], [310, 1.43], [316, 1.68], [316, 1.68], [320, 1.65], [320, 1.65], [336, 1.28], [336, 1.28], [351, 1.32], [351, 1.32], [360, 1.51], [360, 1.51], [371, 1.18], [371, 1.18], [377, 1.83], [377, 1.83], [386, 1.33], [386, 1.33], [395, 1.56], [395, 1.56], [397, 1.3], [397, 1.3], [410, 1.41], [410, 1.41], [419, 1.46], [419, 1.46], [422, 1.31], [422, 1.31], [503, 0.99], [503, 0.99], [505, 1.06], [505, 1.06], [509, 1.04], [509, 1.04], [524, 1.07], [524, 1.07]]}]}, "measured": ["Measured: linear thermal expansion coefficient 10.8 10⁻⁶/K (298 to 1273 K).", "Measured: linear thermal expansion coefficient 10.8 10⁻⁶/K (polycrystal, 88% dense, 300 to 1000 K, dilatometry)."], "structure": {"cell": {"a": 10.412, "b": 3.455, "c": 12.127}, "sites": [["Ba", "4c", 0.2468, 0.25, 0.1491], ["Y", "4c", 0.0735, 0.25, 0.3889], ["Y", "4c", 0.078, 0.25, 0.8911], ["O", "4c", 0.0709, 0.25, 0.5742], ["O", "4c", 0.2906, 0.25, 0.8405], ["O", "4c", 0.384, 0.25, 0.5183], ["O", "4c", 0.4813, 0.25, 0.283]], "relaxed_in": "r²SCAN", "starting_structure": "a calculated one from the Materials Project"}, "ground_state": {"method": "r²SCAN", "program": "dft", "energy_above_hull_meV_per_atom": 0, "magnetic_order": "none"}, "notes_on_the_results": {"notes": ["As a check, a set that samples the zone more coarsely (one special wavevector, in a supercell of 56 atoms) gives a mean coefficient of 9.1 × 10⁻⁶/K and a mean Grüneisen parameter of 1.48. Along an axis the two sets' coefficients differ by up to 1.2 × 10⁻⁶/K. Both sets were chosen by the learned potentials PET-OMAD and PET-MAD, which give 11.7 and 10.3 × 10⁻⁶/K for the mean coefficient, on structures that the potentials relaxed and DFT didn't.", "In the coarser set of wavevectors, the Grüneisen parameters of the groups of modes differ by up to 0.13, and their mean frequencies by up to 17%.", "No mode at these wavevectors has a negative Grüneisen parameter.", "In DFT the crystal has no imaginary mode at the wavevectors that were calculated for these numbers, near the volume that zero-point motion gives it. It is stable throughout the zone in the learned potentials PET-OMAD, PET-MAD and PET-OMat, on structures that the potentials relaxed and DFT didn't.", "A separate calculation of its harmonic spectrum, by frozen waves, found no imaginary mode at its own wavevectors.", "The remaining notes are on the crystal's structure and ground state.", "Learned potentials relaxed some other structures of this formula and put them higher, and DFT didn't calculate them, so one may still be lower."]}, "run_times": {"this_property": ["The learned potential PET-OMAD, relaxation, and quasi-harmonic phonons in supercells (28-atom unit cell): 11 min on 4 vCPUs (AMD EPYC).", "The learned potential PET-MAD, relaxation, and quasi-harmonic phonons in supercells (28-atom unit cell): 7.2 min on 4 vCPUs (Intel Xeon).", "The learned potential PET-OMat, relaxation, and quasi-harmonic phonons in supercells (28-atom unit cell): 11 min on 4 vCPUs (AMD EPYC).", "r²SCAN single point, 194 runs: from 8 s (28 atoms, 81 k-points) to 37 s (56 atoms, 16 k-points) on 16 vCPUs (AMD EPYC), summing to 71 min.", "Together these used 21 vCPU-hours."]}}